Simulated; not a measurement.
{"formula": "Ba2PdAuBi2", "space_group": "P-6m2", "property": "electric field gradients and quadrupole couplings", "method": {"name": "r²SCAN+rVV10", "program": "our DFT code", "known_error": "These runs use's own PAW data, which differ from the ground state's."}, "notes": ["Spin–orbit coupling is left out, which can move the gradients at and beside Au and Bi. In our tests it moved some heavy elements' by next to nothing, and Bi's in Bi₂Se₃ by over half."], "caution": "Some of these results are doubtful; see the notes after them.", "values": {"sites": {"Ba": {"Vzz_1e21_V_per_m2": -1.83, "asymmetry": 0.0, "isotope": "137Ba", "quadrupole_coupling_size_MHz": 10.5, "highest_NQR_line_MHz": 5.23}, "Pd": {"Vzz_1e21_V_per_m2": 3.12, "asymmetry": 0.0, "isotope": "105Pd", "quadrupole_coupling_size_MHz": 49.7, "highest_NQR_line_MHz": 14.9}, "Au": {"Vzz_1e21_V_per_m2": 27.6, "asymmetry": 0.0, "isotope": "197Au", "quadrupole_coupling_size_MHz": 365, "highest_NQR_line_MHz": 182}, "Bi1": {"Vzz_1e21_V_per_m2": -66.5, "asymmetry": 0.0, "Vzz_axis": "along c", "isotope": "209Bi", "quadrupole_coupling_size_MHz": 679, "highest_NQR_line_MHz": 113}, "Bi2": {"Vzz_1e21_V_per_m2": -47.7, "asymmetry": 0.0, "Vzz_axis": "along c", "isotope": "209Bi", "quadrupole_coupling_size_MHz": 487, "highest_NQR_line_MHz": 81.2}}}, "structure": {"cell": {"a": 4.789, "c": 9.634}, "sites": [["Ba", "2g", 0, 0, 0.2429], ["Pd", "1c", "1/3", "2/3", 0], ["Au", "1f", "2/3", "1/3", 0.5], ["Bi", "1d", "1/3", "2/3", 0.5], ["Bi", "1e", "2/3", "1/3", 0]], "relaxed_in": "r²SCAN+rVV10", "starting_structure": "a calculated one from the Open Quantum Materials Database"}, "ground_state": {"method": "r²SCAN+rVV10", "program": "our DFT code", "energy_above_hull_meV_per_atom": 0, "magnetic_order": "none"}, "notes_on_the_results": {"notes": ["The gradients are for atoms at rest. Vzz is the tensor's principal value of largest size. A coupling is the size of eQVzz/h, for the isotope's tabulated quadrupole moment Q (Stone, IAEA, INDC(NDS)-0833, 2021, and for Bi arXiv:2503.19488). A site's number counts its element's sites in the structure's order.", "By Löwdin's projections in our DFT code, Bi1's p orbital along the axis of Vzz holds 1.45 electrons, and the two across it 1.17 each on average; Bi2's p orbital along the axis of Vzz holds 1.40 electrons, and the two across it 1.15 each on average. These counts move charge from anions to cations, so they compare only between sites with like neighbours, and to about 0.03 electron. In our tests such counts followed large changes of a gradient, but not always those of about 10%.", "The gradient at Pd is what is left of large parts that cancel. In our repeats of gradients over 0.3 × 10²¹ V/m² that passed our other checks, our DFT code's and VASP's sizes differed by over a quarter at 3 of 36 sites of Pd.", "The gradient at Au is less sure than the known error says. Those of linear gold(I) were 11 to 38% too small, and those of square-planar gold(III) up to 1.9 mm/s off, most of all where the measured one is near zero.", "At Ba, Pd and Au, a coarser mesh of k-points may change the gradient by up to a quarter, or by 0.04 × 10²¹ V/m² where it is small."]}, "run_times": {"this_property": ["Our DFT code, r²SCAN+rVV10 single point with electric field gradients (6 atoms, 2,601 k-points): 57 s on 4 vCPUs (Intel Xeon).", "Our DFT code, r²SCAN+rVV10 single point with electric field gradients on a coarser k-mesh as a check (6 atoms, 1,183 k-points): 26 s on 4 vCPUs (Intel Xeon).", "Our DFT code, r²SCAN+rVV10 single point (6 atoms, 605 k-points): 24 s on 4 vCPUs (AMD EPYC).", "Together these used 7.1 vCPU-minutes."]}}